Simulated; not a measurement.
{"formula": "K2GdF5", "space_group": "Pnma", "property": "Bader charges", "method": {"name": "r²SCAN, with Bader's analysis of the density", "program": "our DFT code", "known_error": "In our tests on over 100 crystals, our DFT code's and VASP's mean charges of an element differed by 0.01 e in the median, and by about 0.3 e at most, in perchlorates, where our DFT code's match a calculation with all the electrons."}, "notes": ["A Bader charge is not an oxidation state: in a salt it's usually smaller, and in an alloy it also counts how the atoms share the space.", "Our own script averages the atoms' charges, and gives any maximum of the density on a bond between two like atoms of a non-metal or metalloid to those atoms.", "The remaining notes are on the crystal's structure and ground state.", "The gap of a halide in r²SCAN is typically 25 to 35% too narrow, by our tests.", "r²SCAN can choose the wrong magnetic order, or give one to a crystal that really has none."], "caution": "The crystal's structure or ground state is in some doubt; see the notes after the results.", "structure": {"cell": {"a": 10.749, "b": 7.357, "c": 6.59}, "sites": [["K", "8d", 0.1711, 0.0035, 0.0341], ["Gd", "4c", 0.0034, 0.25, 0.5665], ["F", "4c", 0.0111, 0.25, 0.9037], ["F", "4c", 0.17, 0.25, 0.3652], ["F", "4c", 0.303, 0.25, 0.8344], ["F", "8d", 0.079, 0.5343, 0.6493]], "relaxed_in": "r²SCAN", "starting_structure": "a calculated one from the Materials Project"}, "values": {"mean_charges_e": {"K": 0.89, "Gd": 2.32, "F": -0.82}, "mean_basin_volumes_Å3": {"K": 18.4, "Gd": 14.2, "F": 15.8}}, "ground_state": {"method": "r²SCAN", "program": "our DFT code", "energy_above_hull_meV_per_atom": 0, "magnetic_order": "antiferromagnetic", "kind_of_order_is_decided_in_this_method": false}, "notes_on_the_results": {"notes": ["The remaining notes are on the crystal's structure and ground state.", "The magnetic order is undecided, since the lowest states are too close to rank with confidence."]}, "run_times": {"this_property": ["Our DFT code, r²SCAN single point with Bader charges (32 atoms, 90 k-points, spin-polarised): 98 s on 16 vCPUs (AMD EPYC)."]}}